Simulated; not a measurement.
{"formula": "TmAu2", "space_group": "I4/mmm", "property": "relaxed structure and ground state", "method": {"name": "r²SCAN", "program": "VASP 6.6.1", "in_general": "The crystal is relaxed with density functional theory in VASP, a plane-wave PAW code, using r²SCAN, a meta-GGA functional, with spin. DFT starts from a learned potential's guess (PET-MAD or PET-OMat) where that lies near the starting structure, and from the starting structure too where the guess goes far. A few collinear magnetic orders are tried wherever a moment survives, and the relaxation keeps the starting symmetry unless such an order lowers it. All this is at 0 K, for perfectly ordered crystals, without zero-point energy, spin–orbit coupling, a Hubbard U or long-range dispersion forces. VASP gives the energies, forces and stresses, and our own optimiser moves the atoms and the cell, with the stress corrected for the finite cutoff.", "caveats": ["Holding 4f in the core leaves false steps in formation energy. Beyond La's own error against measurement, our sesquioxides in plain r²SCAN are bound too weakly by 0.4 eV for each Pr, 0.2 for Nd and 0.1 for Sm, Gd or Lu, and too strongly by 0.1 for Tb to Er and 0.25 for Tm.", "The steps are smaller in halides and alloys. The energy above competing phases mostly cancels these steps. A frozen 4f shell overstates the lanthanides' contraction. In our r²SCAN tests against measured cells, insulators' volumes were typically 2% too large with Pr or Nd and 1 to 2% too small with Dy to Tm, against 0.5% too large with Y, La or Lu.", "Our PAW files hold the 4f electrons of Tm in the core, as those of a trivalent ion, so its 4f moments and levels are left out unless a method treats that shell by name."]}, "notes": ["Tm is calculated as trivalent, with its 4f electrons held in the core, so their moment and levels are left out.", "Holding 4f in the core leaves false steps in formation energy. Beyond La's own error against measurement, our sesquioxides in plain r²SCAN are bound too weakly by 0.4 eV for each Pr, 0.2 for Nd and 0.1 for Sm, Gd or Lu, and too strongly by 0.1 for Tb to Er and 0.25 for Tm. The steps are smaller in halides and alloys. The energy above competing phases mostly cancels these steps. A frozen 4f shell overstates the lanthanides' contraction. In our r²SCAN tests against measured cells, insulators' volumes were typically 2% too large with Pr or Nd and 1 to 2% too small with Dy to Tm, against 0.5% too large with Y, La or Lu."], "values": {"volume_Å3_per_atom": 20.02, "density_g_per_cm3": 15.56, "band_gap_eV": 0.0, "magnetic_order_without_4f_moments": "none"}, "structure": {"cell": {"a": 3.671, "c": 8.912}, "sites": [["Tm", "2a", 0, 0, 0], ["Au", "4e", 0, 0, 0.3356]], "relaxed_in": "r²SCAN", "starting_structure": "a measured one from the Crystallography Open Database", "before_relaxation": {"space_group": "I4/mmm", "cell": {"a": 3.644, "c": 8.896}, "sites": [["Tm", "2a", 0, 0, 0], ["Au", "4e", 0, 0, 0.333]]}}, "measured": ["Measured at an unlisted temperature: a = 3.644 Å and c = 8.896 Å (Atoji, The Journal of Chemical Physics, 1970; COD 1510472). The relaxed volume is 1.7% larger. In the measured cell, the relaxed fractional coordinates put every atom within 0.03 Å of its measured place."], "notes_on_the_results": {"notes": ["Relaxed TmAu₂: space group I4/mmm, 3 atoms in the primitive cell, 20.02 Å³ per atom, 15.56 g/cm³", "Neighbours: Tm has 10 Au (8 at 2.98 and 2 at 2.99 Å) and 4 Tm at 3.67 Å. Au has 5 Au (1 at 2.93 and 4 at 3.01 Å) and 5 Tm (4 at 2.98 and 1 at 2.99 Å).", "Formation energy: −0.963 eV per atom, from hcp Tm (space group P6_3/mmc) and fcc Au (space group Fm-3m).", "Magnetism: no moments. No lower state came from starting with parallel spins. Tm's 4f moment is left out, since its 4f electrons are held in the core.", "Band gap (r²SCAN): none, so it is a metal. The density of states at the Fermi level, averaged over about 0.1 eV, is 0.31 per eV per atom."]}, "run_times": {"this_calculation": ["VASP, r²SCAN single point, 3 runs (3 atoms, light settings): from 38 s (400 k-points) to 59 s (400 k-points, spin-polarised) on 4 vCPUs (Intel Xeon), summing to 2.4 min.", "The learned potential PET-OMat, finite-difference Hessian to precondition DFT's relaxation, 2 runs (3 atoms): 6 to 7 s each on 4 vCPUs (AMD EPYC).", "VASP, r²SCAN relaxation (3 atoms, 400 k-points, 2 steps): 84 s on 4 vCPUs (Intel Xeon).", "VASP, r²SCAN relaxation (3 atoms, 1,944 k-points, 2 steps): 1.7 min on 16 vCPUs (Intel Xeon).", "VASP, r²SCAN single point with band energies (3 atoms, 864 k-points, bands at 172 k-points): 2.1 min on 4 vCPUs (Intel Xeon).", "Together these used 52 vCPU-minutes."]}}